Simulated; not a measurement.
{"formula": "Bi2MgNiO6", "space_group": "P2_1/c", "property": "magnetic moments under pressure", "method": {"name": "r²SCAN+U (U = 2.4 eV on Ni), from cells of slightly less and more volume with the shape and atoms relaxed, at 0 K", "program": "dft", "known_error": "In our tests of r²SCAN on three strongly magnetic metals, the net moment's fall with pressure was within 12% of the measured one in two of them, but three times too small in YFe₂, and in 29 crystals whose d ln m/d ln V was 1 or more, another meta-GGA found no magnetic order in half, and typically differed by a factor of two in the rest."}, "notes": ["The values leave out spin–orbit coupling.", "The remaining notes are on the crystal's structure and ground state.", "r²SCAN+U can choose the wrong magnetic order, or give one to a crystal that really has none."], "caution": "Some of these results are doubtful; see the notes after them.", "values": {"log_moment_slope_with_log_volume": 0.72, "hydrostatic_bulk_modulus_GPa": 118}, "structure": {"cell": {"a": 5.342, "b": 5.672, "c": 9.393, "beta": 124.1}, "sites": [["Bi", "4e", 0.2202, 0.0576, 0.7353], ["Mg", "2a", 0, 0, 0], ["Ni", "2d", 0.5, 0, 0.5], ["O", "4e", 0.1272, 0.1797, 0.4527], ["O", "4e", 0.2372, 0.6944, 0.4229], ["O", "4e", 0.3844, 0.061, 0.2537]], "relaxed_in": "r²SCAN+U (U = 2.4 eV on Ni)", "starting_structure": "a calculated one from the Alexandria database"}, "ground_state": {"method": "r²SCAN+U", "program": "dft", "energy_above_hull_meV_per_atom": 78, "magnetic_order": "antiferromagnetic"}, "notes_on_the_results": {"notes": ["With 2% less and more volume (steps of 0.02 in ln V), and the shape and atoms relaxed, in the same magnetic order, the pressure changes by +2.50 and −2.20 GPa, which is a bulk modulus of 118 GPa. Each 1% of volume changes a by 0.31%, b by 0.22% and c by 0.37%, and the angles too.", "The integral of the spin density's size, which is 0.27 μB per atom, changes by −1.53% when squeezed and by +1.34% when stretched, so d ln m/d ln V is 0.72.", "A small strain leads to a lower energy, so the structure may be unstable, and these results are for it with its symmetry kept.", "The remaining notes are on the crystal's structure and ground state.", "The crystal comes out as a metal with its U, which suits insulators: a U favours moments, and an order of charges or orbitals that would open a gap can be missed."]}, "run_times": {"this_property": ["r²SCAN+U relaxation in a fixed cell, 7 runs (20 atoms, 378 k-points, spin-polarised): from 88 s (1 step) to 3.6 min (5 steps) on 16 vCPUs (AMD EPYC), summing to 17 min."]}}